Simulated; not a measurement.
{"formula": "CoRh5", "space_group": "P-3m1", "property": "magnetic ground state among collinear orders", "method": {"name": "r²SCAN", "program": "dft", "known_error": "On metals of V to Ni other than oxides and halides in our tests, it told rightly whether a magnet has a net moment or is an antiferromagnet in 82 of 96, made strong magnets' net moments 14% too large on average, and gave moments to 13 of 22 that have no magnetic order. Its competing phases and elements may have used any of our builds. Put on one zero, their energies agreed within 0.13 meV per atom in nine of ten, but about one magnetic run in fifty ended in another state."}, "notes": ["The moments are spins alone, and a site's is that within a sphere whose radius is about 0.4 of its atom's shortest bond.", "A label such as Rh1 counts that element's sites, in the structure's order.", "Moments that are too large can reverse the polarisation's sign, as they do in iron.", "r²SCAN puts the magnetic metals Cr, Fe and Co too low in energy beside many of their compounds, so one that has been made can seem unstable, most of all where that element is among its competing phases.", "In our tests r²SCAN made most magnetic metals' net moments too large, a few by over half. A weak moment can be several times too large, and even a large one may not be real."], "caution": "Some of these results are doubtful; see the notes after them.", "structure": {"cell": {"a": 2.671, "c": 12.985}, "sites": [["Co", "1a", 0, 0, 0], ["Rh", "1b", 0, 0, 0.5], ["Rh", "2d", "1/3", "2/3", 0.159], ["Rh", "2d", "1/3", "2/3", 0.6687]], "relaxed_in": "r²SCAN", "starting_structure": "a calculated one from the Alexandria database"}, "values": {"magnetic_order": "ferromagnetic", "kind_of_order_is_decided_in_this_method": true, "net_moment_μB_per_formula_unit": 2.7, "magnetisation_T": 0.39, "site_moments_μB": {"Co": 2.19, "Rh1": -0.2, "Rh2": 0.45}, "spin_polarisation_at_fermi_level_percent": -20, "list_of_orders": [{"order": "parallel spins", "energy_meV_per_magnetic_atom": 0}, {"order": "spins opposed in none of the Co–Co pairs at 2.67 Å and half at 12.97 Å", "energy_meV_per_magnetic_atom": 7.6}, {"order": "spins opposed in none of the Co–Co pairs at 2.67 Å and all at 12.97 Å", "energy_meV_per_magnetic_atom": 22}, {"order": "spins opposed in 1/3 of the Co–Co pairs at 2.67 Å and all at 12.97 Å", "energy_meV_per_magnetic_atom": 103}]}, "ground_state": {"method": "r²SCAN", "program": "dft", "energy_above_hull_meV_per_atom": 34}, "notes_on_the_results": {"notes": ["By their coarse meshes of k-points, the list's energies can be several meV off.", "The polarisation is averaged over about 0.1 eV, and is negative since it favours the minority spin.", "This is the lowest state found from nine collinear starts. The list's distances and energies, per Co, are from rougher runs with fewer k-points, on the structure relaxed from parallel spins. With the two compared states relaxed and with the full k-points, the best other state of short period (spins opposed in none of the pairs at 2.67 Å and all at 12.97 Å) lies 12.8 meV per Co higher. An order that turns over less often, as with two layers up and two down, or unevenly, as with one spin in four, lies closer to parallel spins, at +6.7 meV per Co with the full k-points, but isn't counted as the best other state. The list leaves out further states, from +169 up."]}}